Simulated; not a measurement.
{"formula": "Ag3GeF7", "space_group": "Cm", "property": "dielectric response", "method": {"name": "r²SCAN perturbation theory, at 0 K", "program": "dft", "known_error": "In our tests against measurements, in r²SCAN, electronic permittivities under 5, in transition metals' compounds, were typically 10% off (4 crystals), and static ones under 20 were 4% off (85, mostly measured at room temperature)."}, "notes": ["In our tests on crystals that have gaps under 1.5 eV and no Pb or Bi, the electronic permittivity was up to 40% off.", "The indices and the reflectance, at normal incidence, hold well below the gap and above the vibrations, and the polarisability is by Clausius and Mossotti's relation. A single permittivity is a mean over directions, and the single index and the reflectance follow from the mean electronic permittivity. The principal indices are listed lowest first, and the birefringence is their spread.", "Tensors have x along a and y in the plane of a and b, and a Born tensor is that of the atom at its site's listed position, with a row for each direction of the field. An element's sites are numbered in the structure's order.", "The listed frequencies are harmonic, at Γ and transverse, with each degenerate set given once. Stability away from Γ wasn't calculated.", "The static permittivity is for a cell that keeps its shape, so it leaves out any part from a piezoelectric strain.", "The remaining notes are on the crystal's structure and ground state.", "r²SCAN puts Cu's and Ag's filled d levels too high, so such a compound's gap is typically 1 to 2 eV too narrow, and can close."], "caution": "The crystal's structure or ground state is in some doubt; see the notes after the results.", "values": {"static_permittivity": 10.1, "electronic_permittivity": 2.9, "ionic_permittivity": 7.15, "refractive_index": 1.7, "principal_refractive_indices": [1.64, 1.708, 1.761], "birefringence": 0.121, "reflectance_below_the_gap": 0.068, "electronic_polarisability_Å3_per_formula_unit": 14.2, "static_permittivity_tensor": [[10.3, 0, 1.21], [0, 12.2, 0], [1.21, 0, 7.66]], "electronic_permittivity_tensor": [[2.76, 0, -0.15], [0, 2.92, 0], [-0.15, 0, 3.03]], "born_charges_e": [{"site": "Ag1", "mean": 1.43, "tensor": [[1.38, 0, -0.1], [0, 1.4, 0], [-0.1, 0, 1.51]]}, {"site": "Ag2", "mean": 1.3, "tensor": [[1.36, 0.21, 0.02], [0.18, 1.25, -0.27], [0, -0.37, 1.28]]}, {"site": "Ge", "mean": 3.74, "tensor": [[3.44, 0, -0.21], [0, 3.9, 0], [0.01, 0, 3.89]]}, {"site": "F1", "mean": -1.06, "tensor": [[-0.87, 0, 0.34], [0, -1.02, 0], [0.36, 0, -1.29]]}, {"site": "F2", "mean": -1.12, "tensor": [[-1.22, 0, 0.25], [0, -1.12, 0], [0.28, 0, -1.02]]}, {"site": "F3", "mean": -1.18, "tensor": [[-1.31, 0, 0.23], [0, -1.0, 0], [0.08, 0, -1.22]]}, {"site": "F4", "mean": -1.13, "tensor": [[-1.1, 0.01, -0.09], [-0.02, -1.23, 0.37], [-0.14, 0.4, -1.06]]}, {"site": "F5", "mean": -1.08, "tensor": [[-0.98, 0.17, -0.19], [0.06, -1.1, 0.27], [-0.17, 0.31, -1.15]]}], "infrared_active_frequencies_cm-1": [38, 46, 50, 72, 86, 90, 90, 96, 99, 108, 117, 120, 162, 209, 216, 230, 306, 310, 321, 322, 333, 334, 353, 370, 445, 467, 553, 569, 592, 615], "permittivity_that_each_adds": [1.26, 0.42, 0.98, 1.59, 0.0, 0.12, 0.02, 0.84, 0.13, 0.33, 0.06, 0.16, 0.04, 0.01, 0.02, 0.01, 0.0, 0.12, 0.19, 0.05, 0.2, 0.16, 0.0, 0.14, 0.01, 0.01, 0.1, 0.09, 0.09, 0.03], "other_optical_frequencies_cm-1": [], "highest_polar_longitudinal_frequency_cm-1": 634}, "structure": {"cell": {"a": 7.933, "b": 7.545, "c": 5.74, "beta": 116.8}, "sites": [["Ag", "2a", 0, 0, 0], ["Ag", "4b", 0.0199, 0.2334, 0.4023], ["Ge", "2a", 0.5078, 0, 0.9138], ["F", "2a", -0.0115, 0, 0.6073], ["F", "2a", 0.3855, 0, 0.1173], ["F", "2a", 0.6434, 0, 0.7306], ["F", "4b", 0.1632, 0.3291, 0.1262], ["F", "4b", 0.359, 0.1709, 0.7092]], "relaxed_in": "r²SCAN", "starting_structure": "a calculated one from the Alexandria database"}, "ground_state": {"method": "r²SCAN", "program": "dft", "energy_above_hull_meV_per_atom": 26, "magnetic_order": "none"}, "notes_on_the_results": {"notes": ["Of the 7.15 that the ions add to the mean permittivity, 1.59 comes from the vibration at 72 cm⁻¹ (kinetic energy 65% F and 30% Ag), 1.26 from that at 38 cm⁻¹ (54% F and 43% Ag) and 0.98 from that at 50 cm⁻¹ (68% Ag and 30% F). The polar vibrations' mean frequency, weighted by what each adds and taken over inverse squares, is 61 cm⁻¹.", "The lowest optical vibration's kinetic energy is 54% F and 43% Ag, and the highest one's 93% F.", "The remaining notes are on the crystal's structure and ground state.", "The crystal's relaxation moved far from the starting structure."]}, "run_times": {"this_property": ["r²SCAN DFPT Γ-point phonons, permittivity and Born charges with their ground state (11 atoms, 100 k-points, further k-points of its own for the field's response): 59 s on 16 vCPUs (AMD EPYC)."]}}